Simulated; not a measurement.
{"formula": "VCr2Ir5", "space_group": "Immm", "property": "magnetic ground state among collinear orders", "method": {"name": "r²SCAN", "program": "dft", "known_error": "On metals of V to Ni other than oxides and halides in our tests, it told rightly whether a magnet has a net moment or is an antiferromagnet in 82 of 96, made strong magnets' net moments 14% too large on average, and gave moments to 13 of 22 that have no magnetic order. Its competing phases and elements may have used any of our builds. Put on one zero, their energies agreed within 0.13 meV per atom in nine of ten, but about one magnetic run in fifty ended in another state."}, "notes": ["The moments are spins alone, and a site's is that within a sphere whose radius is about 0.4 of its atom's shortest bond.", "A label such as Cr1 counts that element's sites, in the structure's order.", "The values with spin–orbit coupling rest on a further run, with no atom moved and the spins started along c. All the others leave it out.", "Moments that are too large can reverse the polarisation's sign, as they do in iron.", "r²SCAN puts the magnetic metals Cr, Fe and Co too low in energy beside many of their compounds, so one that has been made can seem unstable, most of all where that element is among its competing phases.", "In our tests r²SCAN made most magnetic metals' net moments too large, a few by over half. A weak moment can be several times too large, and even a large one may not be real."], "caution": "Some of these results are doubtful; see the notes after them.", "values": {"magnetic_order": "ferrimagnetic", "kind_of_order_is_decided_in_this_method": true, "net_moment_μB_per_formula_unit": 0.75, "magnetisation_T": 0.079, "site_moments_μB": {"V": -0.23, "Cr1": -2.48, "Cr2": 2.74, "Ir1": 0.27, "Ir2": 0.08}, "spin_polarisation_at_fermi_level_percent": -26, "with_spin_orbit": {"sizes_of_spin_moments_μB": {"V": 0.27, "Cr": {"from": 2.48, "to": 2.72}, "Ir": {"from": 0.09, "to": 0.28}}, "net_spin_moment_μB_per_formula_unit": 0.73}, "without_it_on_the_same_k_points": {"sizes_of_spin_moments_μB": {"V": 0.28, "Cr": {"from": 2.49, "to": 2.75}, "Ir": {"from": 0.09, "to": 0.3}}, "net_spin_moment_μB_per_formula_unit": 0.77}, "list_of_orders": [{"order": "the ground state's order (spins opposed in all of the Cr1–Cr2 pairs at 2.72 Å, all at 4.61 Å and none of the Cr1–Cr1 pairs at 5.40 Å)", "energy_meV_per_magnetic_atom": -211}, {"order": "spins opposed in all of the Cr1–Cr2 pairs at 2.72 Å, half at 4.61 Å and all of the Cr1–Cr1 pairs at 5.40 Å", "energy_meV_per_magnetic_atom": -90}, {"order": "spins opposed in all of the Cr1–Cr2 pairs at 2.72 Å, none at 4.61 Å and none of the Cr1–Cr1 pairs at 5.40 Å", "energy_meV_per_magnetic_atom": -43}, {"order": "parallel spins on Cr1 and Cr2 with V opposed", "energy_meV_per_magnetic_atom": 0}]}, "structure": {"cell": {"a": 5.41, "b": 5.426, "c": 7.484}, "sites": [["V", "2a", 0, 0, 0], ["Cr", "2c", 0.5, 0.5, 0], ["Cr", "2d", 0.5, 0, 0.5], ["Ir", "2b", 0, 0.5, 0.5], ["Ir", "8k", 0.25, 0.25, 0.25]], "relaxed_in": "r²SCAN", "starting_structure": "a calculated one from the Alexandria database"}, "ground_state": {"method": "r²SCAN", "program": "dft", "energy_above_hull_meV_per_atom": 32}, "notes_on_the_results": {"notes": ["By their coarse meshes of k-points, the list's energies can be several meV off.", "The polarisation is averaged over about 0.1 eV, and is negative since it favours the minority spin.", "Spins are opposed in all of the Cr1–Cr2 pairs at 2.71 Å.", "This is the lowest state found from 11 collinear starts. The list's distances and energies, per Cr, are from rougher runs with fewer k-points, on the structure relaxed from parallel spins. With the two compared states relaxed and with the full k-points, this state lies 216 meV per Cr below the state whose large Cr spins are parallel. The list leaves out further states, from −31 up."]}}